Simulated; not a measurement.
{"formula": "B4C", "space_group": "P1", "property": "surface energy and work function", "of": {"face": "(0 0 1)", "terminations": ["2 B, with 2 B at 0.55 Å, C at 0.79 Å, C at 1.87 Å, 2 B at 2.12 Å, 2 B at 2.67 Å, B3C at 3.56 Å, 2 B at 4.45 Å, 2 B at 5.02 Å, C at 5.23 Å, C at 6.38 Å and 2 B at 6.57 Å beneath it as cut", "B3C, with 2 B at 0.88 Å, 2 B at 1.46 Å, C at 1.66 Å, C at 2.82 Å and B at 2.96 Å beneath it as cut"]}, "method": {"name": "r²SCAN on a slab", "program": "dft", "known_error": "In our r²SCAN tests on four faces of Fe and Ni, work functions were 0.25 to 1.0 eV too low, and Fe's mean surface energy matched measurement; other magnets' are untested."}, "notes": ["The slab was started in the crystal's magnetic order, and no other was tried at the face.", "The surface stress is rough: in our test on one face of a metal, it went from 0.8 to 1.9 N/m with the mesh and the thickness.", "The cut breaks 33.8 B–B (1.77 to 1.86 Å) and 8.4 B–C (1.73 to 1.74 Å) bonds per nm², for the two new faces together.", "The slab's two sides differ, so its energy and stress are their means, and any pair of numbers is in the order of the terminations.", "The slab is bare and stoichiometric. A learned potential (PET-OMat) chose its cut and starting positions, from which r²SCAN relaxed it, with its middle held. A reconstruction may have been missed, and no other thickness was tried."], "caution": "The crystal's structure or ground state is in some doubt; see the notes after the results.", "structure": {"cell": {"a": 5.1, "b": 5.1, "c": 22.317, "alpha": 92.89, "beta": 94.82, "gamma": 114.35}, "sites": [["B", "1a", 0, 0, 0], ["B", "1a", 0.0005, 0.0874, 0.2379], ["B", "1a", 0.0348, 0.7551, 0.4599], ["B", "1a", 0.0541, 0.7188, 0.9605], ["B", "1a", 0.0544, 0.8056, 0.199], ["B", "1a", 0.0598, 0.1357, 0.8661], ["B", "1a", 0.0964, 0.7565, 0.0408], ["B", "1a", 0.1036, 0.955, 0.395], ["B", "1a", 0.1089, 0.2864, 0.3962], ["B", "1a", 0.1613, 0.4477, 0.7581], ["B", "1a", 0.1807, 0.4823, 0.3317], ["B", "1a", 0.1851, 0.4127, 0.5968], ["B", "1a", 0.1959, 0.0699, 0.9327], ["B", "1a", 0.2039, 0.4829, 0.8387], ["B", "1a", 0.2373, 0.1294, 0.5574], ["B", "1a", 0.245, 0.5517, 0.4635], ["B", "1a", 0.2611, 0.1342, 0.0639], ["B", "1a", 0.2824, 0.167, 0.6377], ["B", "1a", 0.3317, 0.3316, 0.0002], ["B", "1a", 0.338, 0.6643, 0.001], ["B", "1a", 0.3449, 0.8595, 0.3548], ["B", "1a", 0.3786, 0.4806, 0.5298], ["B", "1a", 0.386, 0.8115, 0.1971], ["B", "1a", 0.3867, 0.9006, 0.4353], ["B", "1a", 0.4032, 0.8627, 0.936], ["B", "1a", 0.442, 0.5303, 0.1576], ["B", "1a", 0.4415, 0.6189, 0.3961], ["B", "1a", 0.447, 0.5465, 0.6611], ["B", "1a", 0.4817, 0.5686, 0.2379], ["B", "1a", 0.5216, 0.0619, 0.5974], ["B", "1a", 0.5728, 0.2383, 0.9605], ["B", "1a", 0.5738, 0.2105, 0.7984], ["B", "1a", 0.5844, 0.8762, 0.1293], ["B", "1a", 0.5871, 0.2732, 0.5329], ["B", "1a", 0.6158, 0.2757, 0.0408], ["B", "1a", 0.6388, 0.9312, 0.7583], ["B", "1a", 0.6472, 0.9451, 0.2611], ["B", "1a", 0.6569, 0.338, 0.6639], ["B", "1a", 0.668, 0.9943, 0.0008], ["B", "1a", 0.6814, 0.9661, 0.8386], ["B", "1a", 0.7169, 0.1423, 0.1971], ["B", "1a", 0.7247, 0.4759, 0.199], ["B", "1a", 0.7534, 0.6514, 0.5573], ["B", "1a", 0.7712, 0.6224, 0.3948], ["B", "1a", 0.7837, 0.2793, 0.7319], ["B", "1a", 0.7958, 0.6702, 0.1348], ["B", "1a", 0.799, 0.6897, 0.6379], ["B", "1a", 0.8268, 0.3413, 0.3548], ["B", "1a", 0.8489, 0.3413, 0.8629], ["B", "1a", 0.8526, 0.4065, 0.5975], ["B", "1a", 0.866, 0.3806, 0.4353], ["B", "1a", 0.9185, 0.5416, 0.7983], ["B", "1a", 0.9258, 0.8751, 0.7991], ["B", "1a", 0.9585, 0.0468, 0.1576], ["B", "1a", 0.9705, 0.6877, 0.3269], ["B", "1a", 0.9949, 0.0723, 0.7348], ["C", "1a", 0.0495, 0.9587, 0.6735], ["C", "1a", 0.2003, 0.2547, 0.1238], ["C", "1a", 0.2448, 0.3596, 0.2732], ["C", "1a", 0.2453, 0.2063, 0.7988], ["C", "1a", 0.3949, 0.6623, 0.7224], ["C", "1a", 0.4503, 0.753, 0.8739], ["C", "1a", 0.4617, 0.9337, 0.0642], ["C", "1a", 0.5172, 0.733, 0.597], ["C", "1a", 0.5876, 0.065, 0.3213], ["C", "1a", 0.6292, 0.172, 0.4696], ["C", "1a", 0.8102, 0.4474, 0.926], ["C", "1a", 0.8474, 0.746, 0.2621], ["C", "1a", 0.8637, 0.5442, 0.0766], ["C", "1a", 0.9903, 0.8614, 0.5222]], "relaxed_in": "r²SCAN", "starting_structure": "a calculated one from the Alexandria database", "slab": {"atoms": 70, "thickness_A": 22.1, "surface_cell": {"a": 5.1, "b": 5.1, "gamma": 65.7}}}, "values": {"mean_surface_energy_J_per_m2": 3.15, "work_function_eV": [4.7, 5.77], "mean_tensile_surface_stress_averaged_over_directions_N_per_m": 0.1, "outer_atoms_move_out_from_slab_middle_A": [{"B": -0.34}, {"B": {"least": -0.16, "greatest": 0.02}, "C": -0.15}]}, "ground_state": {"method": "r²SCAN", "program": "dft", "energy_above_hull_meV_per_atom": 103, "magnetic_order": "ferromagnetic", "kind_of_order_is_decided_in_this_method": false}, "notes_on_the_results": {"notes": ["Another cut of this face gives 3.13 J/m², as the mean of its two sides.", "The remaining notes are on the crystal's structure and ground state.", "The crystal lies 103 meV per atom above another structure of this formula, one from the Materials Project in space group Cm.", "The magnetic order is undecided, since a rougher run with opposed spins, which are slight within the atomic spheres, ended near or below parallel spins and wasn't followed up. DFT often gives a metal weak moments that the real one lacks, so this one's may not be real."]}, "run_times": {"this_property": ["The learned potential PET-OMat, first guess at the structure, which DFT may not use (70 atoms): 52 s on 4 vCPUs (AMD EPYC).", "The learned potential PET-OMat, screening and relaxations of candidate slabs (at most 96 atoms, 1 face): 2.3 min on 16 vCPUs (Intel Xeon).", "r²SCAN relaxation in a fixed cell, 2 runs (70 atoms, 64 k-points, spin-polarised, cell with vacuum): 3.1 min (9 steps) and 3.5 min (8 steps) on 16 vCPUs (AMD EPYC).", "r²SCAN single point, 3 runs (70 atoms, spin-polarised): from 3.3 min (121 k-points, cell with vacuum) to 5.5 min (363 k-points) on 16 vCPUs (AMD EPYC), summing to 13 min.", "Together these used 5.8 vCPU-hours.", "These runs were for 2 cuts of its faces together."]}}